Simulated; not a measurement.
{"formula": "Y2MgSnO6", "space_group": "R3", "property": "piezoelectric response", "method": {"name": "r²SCAN, from the Berry phases and stresses of strained cells, the Born charges and the vibrations at Γ, at 0 K", "program": "dft", "known_error": "In our tests of r²SCAN on three crystals like wurtzite, d₃₃ was 2 to 20% from the measured one, and a soft crystal's coefficients, or those whose electrons' and atoms' parts largely cancel, can be much further off."}, "notes": ["The coefficients are the independent ones of one domain, in Voigt's notation, with x along a and y in the plane of a and b. e is for a held strain, and d for a free crystal. Both change sign in the inverted crystal.", "The values leave out spin–orbit coupling.", "The remaining notes are on the crystal's structure and ground state.", "The gap in r²SCAN is typically 20 to 30% too narrow, by our tests."], "caution": "Some of these results are doubtful; see the notes after them.", "structure": {"cell": {"a": 5.532, "c": 14.169}, "sites": [["Y", "3a", 0, 0, 0], ["Y", "3a", 0, 0, 0.5001], ["Mg", "3a", 0, 0, 0.2222], ["Sn", "3a", 0, 0, 0.7188], ["O", "9b", 0.0628, 0.3497, 0.7886], ["O", "9b", 0.0645, 0.7068, 0.2894]], "relaxed_in": "r²SCAN", "starting_structure": "a calculated one from the Alexandria database"}, "values": {"largest_longitudinal_e_C_per_m2": 1.96, "largest_longitudinal_d_pC_per_N": 13.0, "largest_shear_d_pC_per_N": 10.2, "size_of_hydrostatic_d_pC_per_N": 11.6, "largest_longitudinal_g_mV_m_per_N": 86.7, "largest_thickness_coupling_k2_percent": 16.1, "largest_shear_thickness_coupling_k2_percent": 5.2, "largest_clamped_film_e31f_C_per_m2": 0.54, "largest_harvesting_figure_GPa": 2.4, "e_C_per_m2": {"e11": -0.01, "e14": 0.05, "e15": 0.29, "e22": -0.08, "e31": 0.66, "e33": 1.96}, "d_pC_per_N": {"d11": -0.1, "d14": 0.8, "d15": 4.1, "d22": -0.4, "d31": -0.7, "d33": 13.0}, "elastic_constants_GPa": {"C11": 274, "C12": 132, "C13": 73.1, "C33": 158, "C44": 70.5, "C14": 6.4, "C15": 2.2}}, "ground_state": {"method": "r²SCAN", "program": "dft", "energy_above_hull_meV_per_atom": 67, "magnetic_order": "none"}, "notes_on_the_results": {"notes": ["The longitudinal e is largest in size along c, at +1.96 C/m². Of that, −0.11 comes from the electrons with the atoms held, and +2.07 from the atoms' shifts, to which the vibration at 206 cm⁻¹ (66% Y, 17% O and 13% Sn, by kinetic energy) gives +1.58.", "A plate's most nearly longitudinal thickness vibration has a coupling k² of up to 16.1%, with the plate's normal along c. Along it, the static permittivity with the cell held is 14.2, and the stiffness against stretching is 158 GPa. A shear thickness vibration's k² is up to 5.2%, with the normal along (x, y, z) = (0.55, 0.24, 0.80). Its motion is along (x, y, z) = (−0.63, −0.24, 0.73), with an e of 0.66 C/m² in size and a stiffness at zero field of 66.4 GPa. The static permittivity along that normal is 13.6.", "In a film that its substrate holds in the plane, the transverse coefficient e₃₁,f, which is the charge on its faces for a stretch in the plane, is up to 0.54 C/m² in size, with the film's normal along (x, y, z) = (0.00, 0.79, 0.61). With that normal, e₃₁,f is +0.54 C/m² for a stretch along (x, y, z) = (−0.11, −0.61, 0.79), against +0.11 for one across that. Of the +0.54, −0.07 comes from the electrons with the atoms held, and +0.61 from the atoms' shifts, to which the vibration at 206 cm⁻¹ (66% Y, 17% O and 13% Sn, by kinetic energy) gives +0.64. The harvesting figure e₃₁,f²/ε is up to 2.4 GPa, with the normal along (x, y, z) = (0.00, 0.80, 0.59), where the film's relative permittivity is 14.0.", "In size, the largest longitudinal d is 13.0 pC/N, along c. The largest voltage coefficient g of a plate with electrodes on its faces, which is d over the free crystal's permittivity, both along its normal, is 86.7 mV m/N, along c. The largest shear coefficient of any cut is 10.2 pC/N in size, with the field along (x, y, z) = (0.00, 0.64, 0.77), and the shear in a plane that contains the field. The hydrostatic coefficient, which is the polarisation that an equal pressure on all sides gives, is 11.6 pC/N in size. For a field along the polar axis, in whichever sense gives the larger result, the least of the three principal strain coefficients is −0.7 pC/N. That is no further from zero than its error of 0.8 pC/N, so its sign isn't settled."]}, "run_times": {"this_property": ["r²SCAN DFPT Γ-point phonons, permittivity and Born charges with their ground state (10 atoms, 4×4×4 k-mesh, further k-points of its own for the field's response): 14 s on 16 vCPUs (AMD EPYC).", "r²SCAN single point with Berry-phase polarisation, 5 runs (10 atoms, 5×5×5 k-mesh): 14 to 25 s each on 4 vCPUs (Intel Xeon), summing to 1.9 min.", "Together these used 11 vCPU-minutes."]}}